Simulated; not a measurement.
{"formula": "KFeMo2O8", "space_group": "C2/c", "property": "dielectric response", "method": {"name": "r²SCAN+U (U = 2.5 eV on Fe and 2.7 eV on Mo) finite displacements for the vibrations and the Born charges, by forces and Berry phases, and HSE06 perturbation theory for the electronic permittivity, at 0 K, in its magnetic order", "program": "dft", "known_error": "In our tests of this method on magnetic insulators in which HSE06 gave a value, most of them with a U, the electronic permittivity was typically 5% from the measured one (12 crystals, whose mean errors reached 10%), and the static one typically 7% (15, many measured at room temperature, whose mean errors reached 21%)."}, "notes": ["Perturbation theory here doesn't take r²SCAN with spin, so the electronic permittivity is HSE06's, on the same structure.", "The indices and the reflectance, at normal incidence, hold well below the gap and above the vibrations, and the polarisability is by Clausius and Mossotti's relation. A single permittivity is a mean over directions, and the single index and the reflectance follow from the mean electronic permittivity. The principal indices are listed lowest first, and the birefringence is their spread.", "Tensors have x along a and y in the plane of a and b, and a Born tensor is that of the atom at its site's listed position, with a row for each direction of the field. An element's sites are numbered in the structure's order.", "The listed frequencies are harmonic, at Γ and transverse, with each degenerate set given once. Stability away from Γ wasn't calculated.", "The remaining notes are on the crystal's structure and ground state.", "In our tests on oxides, the gap in r²SCAN with a U missed measured ones by 0.5 eV on average, and was about as often too wide as too narrow.", "r²SCAN+U can choose the wrong magnetic order, or give one to a crystal that really has none."], "structure": {"cell": {"a": 9.866, "b": 5.606, "c": 14.361, "beta": 90.8}, "sites": [["K", "4e", 0, 0.0542, 0.25], ["Fe", "4a", 0, 0, 0], ["Mo", "8f", 0.1711, 0.4779, 0.6186], ["O", "8f", 0.0766, 0.2097, 0.5998], ["O", "8f", 0.0924, 0.2795, 0.0601], ["O", "8f", 0.1584, 0.0596, 0.4185], ["O", "8f", 0.1729, 0.4592, 0.2359]], "relaxed_in": "r²SCAN+U (U = 2.5 eV on Fe and 2.7 eV on Mo)", "starting_structure": "a calculated one from the Materials Project"}, "values": {"static_permittivity": 8.74, "electronic_permittivity": 3.32, "ionic_permittivity": 5.41, "refractive_index": 1.82, "principal_refractive_indices": [1.749, 1.854, 1.864], "birefringence": 0.115, "reflectance_below_the_gap": 0.085, "electronic_polarisability_Å3_per_formula_unit": 20.7, "static_permittivity_tensor": [[10.2, 0, 0.04], [0, 9.91, 0], [0.04, 0, 6.14]], "electronic_permittivity_tensor": [[3.48, 0, 0.01], [0, 3.44, 0], [0.01, 0, 3.06]], "born_charges_e": [{"site": "K", "mean": 1.24, "tensor": [[1.23, 0, 0], [0, 1.22, 0], [-0.04, 0, 1.28]]}, {"site": "Fe", "mean": 5.1, "tensor": [[5.71, -0.23, -0.01], [0.23, 5.58, -0.7], [0.03, 0.48, 4.02]]}, {"site": "Mo", "mean": 4.37, "tensor": [[4.6, -0.15, 0.02], [0.09, 4.61, -0.3], [0.05, 0.16, 3.9]]}, {"site": "O1", "mean": -2.09, "tensor": [[-1.74, -1.47, -0.57], [-1.46, -3.25, -0.97], [-0.48, -0.67, -1.28]]}, {"site": "O2", "mean": -2.02, "tensor": [[-1.6, -1.35, -0.8], [-1.33, -3.13, -1.31], [-0.6, -1.09, -1.33]]}, {"site": "O3", "mean": -2.09, "tensor": [[-4.08, 0.1, 1.36], [0.12, -0.87, -0.05], [1.04, 0.08, -1.31]]}, {"site": "O4", "mean": -1.34, "tensor": [[-0.65, -0.03, -0.01], [-0.04, -0.75, 0.36], [-0.01, 0.52, -2.62]]}], "infrared_active_frequencies_cm-1": [40, 41, 44, 94, 112, 122, 133, 136, 142, 156, 179, 191, 229, 233, 237, 238, 269, 270, 298, 300, 307, 310, 351, 351, 371, 382, 403, 426, 780, 780, 803, 803, 878, 949, 964, 969], "permittivity_that_each_adds": [0.01, 0.13, 0.07, 0.17, 0.08, 0.14, 0.0, 0.13, 0.01, 0.18, 0.04, 0.03, 1.12, 1.2, 0.03, 0.05, 0.22, 0.04, 0.01, 0.19, 0.01, 0.07, 0.01, 0.11, 0.08, 0.01, 0.12, 0.02, 0.3, 0.18, 0.27, 0.18, 0.21, 0.0, 0.01, 0.0], "other_optical_frequencies_cm-1": [48, 51, 59, 62, 65, 70, 106, 108, 134, 138, 143, 153, 157, 187, 207, 330, 331, 340, 341, 343, 345, 348, 349, 378, 383, 761, 761, 781, 781, 949, 970, 974, 975], "highest_polar_longitudinal_frequency_cm-1": 981}, "ground_state": {"method": "r²SCAN+U", "program": "dft", "energy_above_hull_meV_per_atom": 0, "magnetic_order": "antiferromagnetic"}, "notes_on_the_results": {"notes": ["Of the 5.41 that the ions add to the mean permittivity, 1.20 comes from the vibration at 233 cm⁻¹ (kinetic energy 71% Fe and 24% O) and 1.12 from that at 229 cm⁻¹ (70% Fe and 21% O). The lowest vibration that adds 0.1 or more is at 41 cm⁻¹ (49% Mo, 33% O and 17% Fe), and adds 0.13. The polar vibrations' mean frequency, weighted by what each adds and taken over inverse squares, is 156 cm⁻¹.", "The lowest optical vibration's kinetic energy is 50% Mo, 34% O and 15% Fe, and the highest one's 97% O.", "The structure's symmetry forbids piezoelectricity.", "For comparison, the crystal was relaxed again and calculated wholly in PBEsol, with a U of 3.5 eV on Fe and 4.38 eV on Mo. Its volume there is 1.6% larger. Its gap on the k-mesh is then 2.30 eV. That gives a mean electronic permittivity of 3.73 and a static one of 9.56, with the lowest vibration at 33 cm⁻¹. That relaxation, and any run in PBEsol with phonons or Berry phases, count in this record's times, but not in its values.", "The remaining notes are on the crystal's structure and ground state.", "The crystal's relaxation began in space group P-3c1 with 24 atoms in the primitive cell, and didn't keep that symmetry."]}, "run_times": {"this_property": ["r²SCAN+U finite-difference Γ-point phonons with their ground state (48 atoms, 24 k-points, spin-polarised): 31 min on 16 vCPUs (Intel Xeon).", "r²SCAN+U single point with Berry-phase polarisation, 37 runs (48 atoms, 30 k-points, spin-polarised): 13 s to 2.2 min each on 16 vCPUs, summing to 40 min.", "HSE06 single point (48 atoms, 6 k-points, spin-polarised): 80 s on 16 vCPUs (Intel Xeon).", "HSE06 DFPT permittivity and Born charges with their ground state (48 atoms, 6 k-points, further k-points of its own for the field's response, spin-polarised): 11 min on 32 vCPUs (Intel Xeon).", "PBEsol+U single point, 2 runs (48 atoms, spin-polarised): 11 s (12 k-points) and 25 s (48 k-points) on 16 vCPUs (AMD EPYC).", "PBEsol+U relaxation (48 atoms, 12 k-points, spin-polarised, 9 steps): 27 s on 16 vCPUs (AMD EPYC).", "PBEsol+U single point with band energies, 2 runs (48 atoms, 48 k-points, spin-polarised): 52 s (bands at 31 k-points) and 82 s (bands at 47 k-points) on 16 vCPUs (AMD EPYC).", "PBEsol+U DFPT Γ-point phonons, permittivity and Born charges with their ground state (48 atoms, 24 k-points, further k-points of its own for the field's response, spin-polarised): 31 min on 16 vCPUs (Intel Xeon).", "Together these used 35 vCPU-hours."]}}